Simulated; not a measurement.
{"formula": "KSeO2Cl", "space_group": "P2_1/m", "property": "effective masses", "method": {"name": "r²SCAN without spin–orbit coupling or phonons, as the bare bands' conductivity masses, averaged over each edge's carriers at 300 K", "program": "The DFT code and BoltzTraP2 26.3.1", "known_error": "In our tests against HSE06 with spin–orbit coupling, r²SCAN's mean masses were 8% off for the electrons of 12 semiconductors and 13% off for the holes of nine, which were mostly too light."}, "notes": ["A carrier's mass is the harmonic mean over directions.", "The distance to the next band is the least at one k-point, among the states within 0.1 eV of the edge.", "Values are capped at 50 mₑ. A heavier mass is only rough, and the interpolation's noise can make it far too light.", "Coordinates of k are in the reciprocal axes of the conventional cell.", "The remaining notes are on the crystal's structure and ground state.", "The gap in r²SCAN is typically 20 to 30% too narrow, by our tests."], "values": {"electron_mass_mₑ": 0.59, "electron_masses_by_direction_mₑ": {"along a": 0.21, "along b": 4.6, "normal to the ab plane": "over 50"}, "electron_density_of_states_mass_mₑ": 2.6, "effective_density_of_conduction_states_at_300_K_per_cm3": 1e+20, "conduction_bottom_at": "zone-boundary point k = (0.5, 0, −0.5)", "distance_to_the_next_conduction_band_eV": 0.01, "hole_mass_mₑ": 1.0, "hole_masses_by_direction_mₑ": {"at 2° from a": 0.36, "at 2° from the normal to the ab plane": 9.8, "along b": 15}, "hole_density_of_states_mass_mₑ": 3.9, "effective_density_of_valence_states_at_300_K_per_cm3": 2e+20, "valence_top_at": "zone-boundary point k = (0.5, 0, −0.5)", "distance_to_the_next_valence_band_eV": 0.0}, "structure": {"cell": {"a": 5.213, "b": 5.761, "c": 7.568, "beta": 99.89}, "sites": [["K", "2e", 0.1915, 0.25, 0.328], ["Se", "2e", 0.3117, 0.25, 0.7967], ["Cl", "2e", 0.8057, 0.25, 0.8932], ["O", "4f", 0.2805, 0.0216, 0.6661]], "relaxed_in": "r²SCAN", "starting_structure": "a calculated one from the Open Quantum Materials Database"}, "ground_state": {"method": "r²SCAN", "program": "dft", "energy_above_hull_meV_per_atom": 31, "magnetic_order": "none"}, "notes_on_the_results": {"notes": ["Electrons, whose edge lies at the zone-boundary point k = (0.5, 0, −0.5): 0.21 mₑ along a, 4.62 along b and 60 normal to the ab plane, with a harmonic mean of 0.59. Their density-of-states mass, with all bands and valleys, is 2.55 mₑ. At the edge's own wavevector, the next band lies 0.06 eV higher. Among the states within 0.1 eV of the edge, that vertical distance falls to about 0.01 eV."]}, "run_times": {"this_property": ["r²SCAN single point with band energies (10 atoms, 40 k-points, bands at 73 k-points): 23 s on 4 vCPUs (Intel Xeon).", "r²SCAN single point with band energies, 5 runs (10 atoms, 40 k-points): from 3 s (bands at 110 k-points) to 14 s (bands at 320 k-points) on 16 vCPUs, summing to 43 s.", "BoltzTraP2, band interpolation and Boltzmann transport (10 atoms, 4 bands, 616 irreducible k-points): 25 s on 4 vCPUs (Intel Xeon).", "Together these used 15 vCPU-minutes."]}}